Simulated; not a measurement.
{"formula": "CaGa6Te10", "space_group": "C2", "property": "refractive index and optical absorption", "method": {"name": "r²SCAN+rVV10 by independent particles, moved to HSE06's gap, without excitons, local fields, phonons or spin–orbit coupling", "program": "dft", "known_error": "In our tests on 54 crystals with direct gaps over 1.2 eV, it missed the refractive index measured below the gap by 3% on average, while Abbe numbers were about a quarter too high, and absorption near the edge was often only half the measured."}, "notes": ["If p, d or f levels of Te form a band edge, spin–orbit coupling mixes them, which can brighten a weak or forbidden transition, though not one that parity forbids, and can shrink the spread between polarisations.", "The onsets share the error of HSE06's gap. In our tests on 150 semiconductors to which it gave 1 to 4 eV, HSE06 missed the measured gap by 0.3 eV on average, and was up to about 1 eV too narrow in ionic ones.", "Coordinates of k are in the reciprocal axes of the conventional cell.", "The remaining notes are on the crystal's structure and ground state.", "The gap in r²SCAN+rVV10 is typically 20 to 30% too narrow, by our tests.", "With spin–orbit coupling a gap in r²SCAN+rVV10 is usually too narrow, so it needn't be nearer the real one than the gap without."], "caution": "Some of these results are doubtful; see the notes after them.", "values": {"refractive_index_at_long_wavelengths": 2.89, "electronic_permittivity": 8.35, "refractive_index_at_589_nm": 3.37, "refractive_index_at_589_nm_by_polarisation": {"at 32° from a": 3.31, "along b": 3.38, "at 32° from c": 3.41}, "birefringence_at_long_wavelengths": 0.041, "birefringence_at_589_nm": 0.1, "abbe_number": null, "onset_of_direct_absorption_at_1_per_μm_eV": 1.93, "onset_above_band_gap_eV": 0.26, "onset_of_direct_absorption_at_10_per_μm_eV": 2.65, "direct_absorption_at_589_nm_per_μm": 3.0, "efficiency_of_an_ideal_solar_cell_0.5_μm_thick_by_direct_absorption_percent": 20.6}, "structure": {"cell": {"a": 14.601, "b": 14.486, "c": 10.246, "beta": 89.99}, "sites": [["Ca", "4c", 0.1312, -0.0006, 0.2476], ["Ga", "4c", 0.041, 0.3378, 0.1643], ["Ga", "4c", 0.0473, 0.8258, 0.669], ["Ga", "4c", 0.1454, 0.1445, 0.9263], ["Ga", "4c", 0.2061, 0.7612, 0.3766], ["Ga", "4c", 0.2177, 0.4749, 0.3387], ["Ga", "4c", 0.2458, 0.712, 0.7521], ["Te", "2a", 0, 0.0457, 0], ["Te", "2b", 0, 0.9542, 0.5], ["Te", "4c", 0.0576, 0.505, 0.2427], ["Te", "4c", 0.0873, 0.212, 0.3356], ["Te", "4c", 0.0915, 0.7867, 0.182], ["Te", "4c", 0.1207, 0.6746, 0.5684], ["Te", "4c", 0.1282, 0.324, 0.9322], ["Te", "4c", 0.1739, 0.1248, 0.6714], ["Te", "4c", 0.1821, 0.876, 0.8268], ["Te", "4c", 0.2051, 0.4156, 0.5816], ["Te", "4c", 0.2149, 0.5902, 0.9338]], "relaxed_in": "r²SCAN+rVV10", "starting_structure": "a calculated one from the Materials Project"}, "ground_state": {"method": "r²SCAN+rVV10", "program": "dft", "energy_above_hull_meV_per_atom": 0, "magnetic_order": "none"}, "notes_on_the_results": {"notes": ["Every transition is moved up by 0.44 eV, which makes the least direct gap 1.85 eV, as in HSE06. The band gap in HSE06 is 1.67 eV, and without phonons nothing is absorbed between the two.", "The transition across r²SCAN+rVV10's least direct gap, at a point near k = (0.03, 0.55, 0.22), is weak: its Kane energy 2|p|²/m is 0.04 eV, as a mean over polarisations. The first transition at that point whose mean Kane energy is 1 eV or more lies 1.17 eV higher.", "Some polarisation reaches 1 per μm at 1.88 eV, and at 2.00 eV all of them do, a spread of 0.11 eV. The first polarisation lies at 31° from c and the last along b, 90° apart.", "Up to 9 eV, the mean ε₂, smoothed by 0.1 eV, has a peak of 12 at 3.9 eV.", "Light of 589 nm lies above the direct gap, so the index there is the real part of a complex one, which we haven't tested and which can change fast with the wavelength. The mean index rises by 0.2807 from 656 to 486 nm, for an Abbe number of 8.4, which doesn't count, since the crystal absorbs at or near those wavelengths.", "Sunlight (AM1.5G) offers 23.5 mA/cm² above the band gap of 1.67 eV, of which a film 500 nm thick on a mirror, with no reflection at its front, absorbs 16.4 by direct transitions. With only the radiative loss of a perfect absorber with that gap, a film's efficiency would be 20.6%.", "Spin–orbit coupling, which is left out, narrows the least direct gap by 0.20 eV, and may move the onsets by as much. The absorption at 589 nm could then be much stronger.", "The remaining notes are on the crystal's structure and ground state.", "The ground state's band edges weren't searched for again with spin–orbit coupling, so its gap with that may be too wide."]}, "run_times": {"this_property": ["HSE06 single point with band energies (34 atoms, 4 k-points, bands at 5 k-points): 2.1 min on 32 vCPUs (Intel Xeon).", "r²SCAN+rVV10 single point with independent-particle optics (34 atoms, 16 k-points, 445 bands, k·p interpolation between the k-points): 2.6 min on 16 vCPUs (Intel Xeon).", "r²SCAN+rVV10 single point with independent-particle optics (34 atoms, 16 k-points, 1 k-point for the optics, 65 empty bands): 90 s on 16 vCPUs (Intel Xeon).", "Together these used 2.2 vCPU-hours."]}}